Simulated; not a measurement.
{"formula": "Ba4AgAu", "space_group": "C2/c", "property": "relaxed structure and formation energy", "method": {"name": "r²SCAN+rVV10", "program": "dft", "known_error": "On layered crystals in our tests, it missed measured formation enthalpies by 0.08 eV per atom and volumes by 1.9% on average. Its competing phases and elements may have used any of our builds. Put on one zero, their energies agreed within 0.13 meV per atom in nine of ten, but about one magnetic run in fifty ended in another state."}, "notes": ["A learned potential took the relaxation's first steps, and DFT finished it. No distortion of lower symmetry was looked for, except any that an order of spins or orbitals brings, so the crystal may be unstable against one.", "In our tests the cohesive energies of 22 transition metals missed by 0.4 eV per atom on average, and a compound carries its elements' errors in proportion.", "The states at the Fermi level are averaged over about 0.1 eV.", "A label such as Ba1 counts that element's sites, in the structure's order.", "The formation energy is relative to bcc Ba, fcc Ag and fcc Au."], "structure": {"cell": {"a": 9.539, "b": 18.589, "c": 8.134, "beta": 125.74}, "sites": [["Ba", "8f", 0.2432, 0.1883, 0.2469], ["Ba", "8f", 0.2439, 0.0564, 0.7438], ["Ag", "4e", 0, 0.5695, 0.25], ["Au", "4e", 0, 0.0678, 0.25]], "relaxed_in": "r²SCAN+rVV10", "before_relaxation": {"source": "a calculated one from the Alexandria database", "space_group": "C2/c", "cell": {"a": 9.692, "b": 18.712, "c": 8.266, "beta": 125.79}, "sites": [["Ba", "8f", 0.2419, 0.1894, 0.2456], ["Ba", "8f", 0.2441, 0.0563, 0.7438], ["Ag", "4e", 0, 0.5709, 0.25], ["Au", "4e", 0, 0.0688, 0.25]]}}, "values": {"formation_energy_eV_per_atom": -0.293, "cohesive_energy_eV_per_atom": 2.94, "band_gap_eV": 0.0, "states_at_fermi_level_per_eV_per_atom": 0.84, "unenhanced_sommerfeld_coefficient_mJ_per_K2_per_mol_of_atoms": 1.97, "density_g_per_cm3": 4.85, "volume_Å3_per_atom": 48.78, "magnetic_order": "antiferromagnetic", "kind_of_order_is_decided_in_this_method": true, "net_moment_μB_per_formula_unit": 0.0, "dimensions_of_bonding": 2, "is_polar": false, "nearest_neighbours_Å": {"Ba–Au": 3.24, "Ba–Ag": 3.29}, "neighbours": {"Ba1": "1 Au at 3.24 Å and 1 Ag at 3.29 Å (Au–Ba–Ag 94°)", "Ba2": "2 Au at 3.27 and 3.30 Å and 2 Ag at 3.35 and 3.36 Å", "Ag": "6 Ba (2 at 3.29, 2 at 3.35 and 2 at 3.36 Å) [octahedron, angles 86 to 96°]", "Au": "6 Ba (2 at 3.24, 2 at 3.27 and 2 at 3.30 Å) [octahedron, angles 86 to 93°]"}, "energy_above_hull_meV_per_atom": null}, "notes_on_the_results": {"notes": ["The energy above the hull has no value, since the competing phases weren't searched for spins that no one atom holds, which could lower them too. Nor were the elements, so the formation energy may be too low. The crystal's state without spin lies at least 57 meV per atom above the hull, by our list of measured and predicted phases in the same method, and perhaps much more.", "The strongest bonds, judged by their lengths, form layers, and the shortest contact between those is Ba–Ba at 4.65 Å.", "The spin density's absolute value adds up to 1.45 μB per formula unit, and the moments within atomic spheres, without their signs, to 0.06. Before it's relaxed, this state lies 5.2 meV per atom below the one without spin, and 5.1 on a finer k-mesh. DFT often gives a metal weak moments that the real one lacks, so this one's may not be real.", "The lowest ferrimagnetic state lies 1.9 meV per atom above this one, with the full k-points and before either is relaxed.", "Its bands and formation energy have no values with spin–orbit coupling, since the run with it ended with other moments than the run without, which may or may not be the coupling's doing. Those runs have no gap, with the coupling or without it."]}, "run_times": {"relaxation_and_ground_state": ["The learned potential PET-MAD, first guess at the structure, which DFT may not use (12 atoms): 11 s on 4 vCPUs (AMD EPYC).", "r²SCAN+rVV10 single point (12 atoms, 16 k-points, spin-polarised): 41 s on 4 vCPUs (AMD EPYC).", "r²SCAN+rVV10 single point, 3 runs (12 atoms, 63 k-points, light settings): from 10 s to 25 s (spin-polarised) on 16 vCPUs, summing to 59 s.", "r²SCAN+rVV10 relaxation, 2 runs (12 atoms): 14 s (60 k-points, 5 steps) and 19 s (160 k-points, 3 steps) on 16 vCPUs (AMD EPYC).", "r²SCAN+rVV10 single point, 20 runs: from 32 s (12 atoms, 32 k-points, light settings) to 16 min (12 atoms, 192 k-points, spin-polarised) on 4 vCPUs (Intel Xeon), summing to 1.9 h.", "r²SCAN+rVV10 single point, 6 runs (spin-polarised): from 3.5 min to 18 min (both of those: 24 atoms, 96 k-points) on 16 vCPUs (Intel Xeon), summing to 50 min.", "r²SCAN+rVV10 relaxation (24 atoms, 96 k-points, spin-polarised, 3 steps): 7.9 min on 16 vCPUs (Intel Xeon).", "r²SCAN+rVV10 single point with band energies (24 atoms, 96 k-points, bands at 92 k-points, spin-polarised): 6.2 min on 16 vCPUs (Intel Xeon).", "r²SCAN+rVV10 single point with density of states (24 atoms, 18 k-points, 144-point k-mesh for the density of states, spin-polarised): 2.3 min on 16 vCPUs (Intel Xeon).", "r²SCAN+rVV10+SOC single point with density of states (24 atoms, 18 k-points, 144-point k-mesh for the density of states): 1.7 h on 16 vCPUs (Intel Xeon).", "Together these used 54 vCPU-hours."]}}